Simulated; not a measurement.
{"formula": "CaCuO2", "space_group": "Cmcm", "property": "dielectric response", "method": {"name": "r²SCAN finite displacements for the vibrations and the Born charges, by forces and Berry phases, and HSE06 perturbation theory for the electronic permittivity, at 0 K, in its magnetic order and averaged over that order's domains", "program": "dft", "known_error": "In our tests of this method on magnetic insulators in which HSE06 gave a value, most of them with a U, the electronic permittivity was typically 5% from the measured one (12 crystals, whose mean errors reached 10%), and the static one typically 7% (15, many measured at room temperature, whose mean errors reached 21%)."}, "notes": ["Perturbation theory here doesn't take r²SCAN with spin, so the electronic permittivity is HSE06's, on the same structure.", "The indices and the reflectance, at normal incidence, hold well below the gap and above the vibrations, and the polarisability is by Clausius and Mossotti's relation. A single permittivity is a mean over directions, and the single index and the reflectance follow from the mean electronic permittivity. The principal indices are listed lowest first, and the birefringence is their spread.", "Tensors have x along a and y in the plane of a and b, and a Born tensor is that of the atom at its site's listed position, with a row for each direction of the field. An element's sites are numbered in the structure's order.", "The listed frequencies are harmonic, at Γ and transverse, with each degenerate set given once. Stability away from Γ wasn't calculated.", "The remaining notes are on the crystal's structure and ground state.", "r²SCAN can choose the wrong magnetic order, or give one to a crystal that really has none."], "caution": "Some of these results are doubtful; see the notes after them.", "values": {"static_permittivity": 12.4, "electronic_permittivity": 4.23, "ionic_permittivity": 8.21, "refractive_index": 2.06, "principal_refractive_indices": [1.825, 2.057, 2.265], "birefringence": 0.44, "reflectance_below_the_gap": 0.12, "electronic_polarisability_Å3_per_formula_unit": 6.17, "static_permittivity_tensor": [[13.1, 0, 0], [0, 9.29, 0], [0, 0, 14.9]], "electronic_permittivity_tensor": [[3.33, 0, 0], [0, 4.23, 0], [0, 0, 5.13]], "born_charges_e": [{"site": "Ca", "mean": 2.51, "tensor": [[2.42, 0, 0], [0, 2.81, 0], [0, 0, 2.29]]}, {"site": "Cu", "mean": 1.56, "tensor": [[0.42, 0, 0], [0, 1.83, 0], [0, 0, 2.44]]}, {"site": "O1", "mean": -2.18, "tensor": [[-1.75, 0, 0], [0, -2.86, 0], [0, 0, -1.93]]}, {"site": "O2", "mean": -1.89, "tensor": [[-1.09, 0, 0], [0, -1.78, 0], [0, 0, -2.8]]}], "infrared_active_frequencies_cm-1": [139, 169, 173, 258, 281, 289, 520, 568, 599], "permittivity_that_each_adds": [1.09, 1.69, 1.23, 0.7, 1.07, 0.94, 0.93, 0.06, 0.5], "other_optical_frequencies_cm-1": [97, 161, 168, 209, 216, 244, 261, 290, 315, 518, 598, 642], "highest_polar_longitudinal_frequency_cm-1": 697}, "measured": ["Measured on CaCuO2 (infinite-layer, P4/mmm): highest zone-centre phonon 573 cm⁻¹ (film, 300 K, infrared reflectivity)."], "structure": {"cell": {"a": 3.304, "b": 15.786, "c": 3.823}, "sites": [["Ca", "4c", 0, 0.1718, 0.25], ["Cu", "4c", 0, 0.4374, 0.25], ["O", "4c", 0, 0.3168, 0.25], ["O", "4c", 0, 0.5591, 0.25]], "relaxed_in": "r²SCAN", "starting_structure": "a calculated one from the Alexandria database"}, "ground_state": {"method": "r²SCAN", "program": "dft", "energy_above_hull_meV_per_atom": 19, "magnetic_order": "antiferromagnetic"}, "notes_on_the_results": {"notes": ["Of the 8.21 that the ions add to the mean permittivity, 1.69 comes from the vibration at 169 cm⁻¹ (kinetic energy 70% Ca and 23% Cu), 1.23 from that at 173 cm⁻¹ (64% Ca and 33% Cu) and 1.09 from that at 139 cm⁻¹ (94% O). The polar vibrations' mean frequency, weighted by what each adds and taken over inverse squares, is 204 cm⁻¹.", "The lowest optical vibration's kinetic energy is 60% Cu, 20% Ca and 20% O, and the highest one's 88% O and 12% Cu.", "Where the gap without exact exchange is narrow or closed, as it is here, HSE06's electronic permittivity can be far off.", "Whether it has a gap depends on its magnetic state, since it is a metal in at least one other that was tried.", "The structure's symmetry forbids piezoelectricity.", "For comparison, the crystal was relaxed again and calculated wholly in PBEsol, with a U of 7 eV on Cu. Its volume there is 0.7% smaller. Its gap on the k-mesh is then 1.55 eV. That gives a mean electronic permittivity of 6.41 and a static one of 16.3, with the lowest vibration at 90 cm⁻¹. That relaxation, and any run in PBEsol with phonons or Berry phases, count in this record's times, but not in its values.", "The remaining notes are on the crystal's structure and ground state.", "Another structure of this formula, one from the Materials Project in space group P4/mmm, lies 11 meV per atom below the crystal.", "Without a U, the gap in r²SCAN of a compound with moments on an open d shell can be several times too narrow."]}, "run_times": {"this_property": ["r²SCAN finite-difference Γ-point phonons with their ground state (16 atoms, 120 k-points, spin-polarised): 4.8 min on 16 vCPUs (AMD EPYC).", "r²SCAN single point with Berry-phase polarisation, 25 runs (16 atoms, 320 k-points, spin-polarised): 22 to 68 s each on 16 vCPUs, summing to 23 min.", "HSE06 single point (16 atoms, 60 k-points, spin-polarised): 49 s on 16 vCPUs (AMD EPYC).", "HSE06 DFPT permittivity and Born charges with their ground state (16 atoms, 60 k-points, further k-points of its own for the field's response, spin-polarised): 7.8 min on 32 vCPUs (AMD EPYC).", "PBEsol+U single point, 4 runs (16 atoms, spin-polarised): from 8 s (32 k-points, light settings) to 16 s (60 k-points) on 4 vCPUs (AMD EPYC), summing to 48 s.", "PBEsol+U single point (16 atoms, 216 k-points, spin-polarised): 18 s on 16 vCPUs (AMD EPYC).", "PBEsol+U search for the lowest filling of the orbitals, 2 runs (16 atoms, spin-polarised, light settings): 6 s (18 k-points) and 9 s (12 k-points) on 4 vCPUs (AMD EPYC).", "PBEsol+U relaxation (16 atoms, 60 k-points, spin-polarised, 5 steps): 15 s on 16 vCPUs (AMD EPYC).", "PBEsol+U single point with band energies, 3 runs (16 atoms, 216 k-points, spin-polarised): from 18 s (bands at 15 k-points) to 39 s (bands at 172 k-points) on 16 vCPUs (AMD EPYC), summing to 78 s.", "PBEsol+U DFPT Γ-point phonons, permittivity and Born charges with their ground state (16 atoms, 90 k-points, further k-points of its own for the field's response, spin-polarised): 2.3 min on 16 vCPUs (AMD EPYC).", "Together these used 13 vCPU-hours."]}}